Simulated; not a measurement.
{"series": "cyclo[C(CH3)(SiI)CHCHCHCH]*, on the clean faces of conductors", "what_changes": "the face", "about": "These values are gathered from the members' own records, and the series may have further members that aren't given here. A pair of members is compared in the methods that have both. The methods disagree on it if two put it in opposite orders, each by more than any stated margin, and it's otherwise too close to tell if one is within that margin. Signs are counted likewise. A percentage is null where the mean size is within the margin. Agreement between methods doesn't show that they're right.", "quantities": [{"quantity": "the energy of 6 CH4(g) + SiH4(g) + HI(g) → cyclo[C(CH3)(SiI)CHCHCHCH]* + 11 H2(g), in eV", "methods_and_checks": ["Plane-wave PAW DFT. rev-vdW-DF2 made the structures and vibrations, from starts that learned potentials proposed, and r²SCAN+rVV10, optB88-vdW and RPBE are single points on those structures. optB88-vdW is close kin to rev-vdW-DF2, so their agreement shows little, and RPBE has no dispersion, so it binds large fragments too weakly. A star marks what is adsorbed. Each fragment is alone in its cell on a clean face, where a film that grows is crowded and rough. Energies are electronic, with no zero-point energy unless they say so. Against 9 binding energies of H, O and small molecules on Ru, Rh and Ir, derived from measurements, the mean absolute error was 0.33 eV (29% of the mean size) in rev-vdW-DF2, 0.49 (43%) in r²SCAN+rVV10, 0.33 (29%) in optB88-vdW and 0.29 (25%) in RPBE. In rev-vdW-DF2, all of them were too strong. RPBE's error is mostly that of NH₃ and two alkanes, which it binds too weakly or not at all. In rev-vdW-DF2, 7 differences between them of over 0.2 eV (0.61 on average) were 25% off, and 100% had the right sign. So rev-vdW-DF2 missed our pass mark (0.2 eV and 25%, with differences under 50% off and 85% right in sign). Trends between faces are barely tested. No measured case had a halogen, a precursor or a large ligand, or was on Mo or a compound."], "members": [{"member": "HfSi(210)", "note": "In DFT 3 of its 5 starts didn't stay whole, and the lowest of those became cyclo[C(CH3)(Si)CHCHCHCH]* + I*, so this minimum may be a high and short-lived one, whose energy is no guide to how strongly the face binds it.", "rev-vdW-DF2": 3.71, "r²SCAN+rVV10": 4.54, "optB88-vdW": 3.68, "RPBE": 6.14}, {"member": "PtSi(011)", "rev-vdW-DF2": 3.79, "r²SCAN+rVV10": 4.35, "optB88-vdW": 3.87, "RPBE": 6.41}, {"member": "ScSi(010)", "note": "In DFT 1 of its 3 starts didn't stay whole, and the lowest of those became (MeCp)* + I* + Si*, so this minimum may be a high and short-lived one, whose energy is no guide to how strongly the face binds it.", "rev-vdW-DF2": 5.05, "r²SCAN+rVV10": 5.97, "optB88-vdW": 4.96, "RPBE": 7.6}, {"member": "ZrSi₂(021)", "rev-vdW-DF2": 4.37, "r²SCAN+rVV10": 5.1, "optB88-vdW": 4.44, "RPBE": 6.87}], "agreement": {"margin": 0.05, "all methods but RPBE": {"on_each_member's_sign": {"agree": 4, "disagree": 0}, "on_each_pair's_order": {"agree": 5, "disagree": 1}}, "all methods": {"on_each_member's_sign": {"agree": 4, "disagree": 0}, "on_each_pair's_order": {"agree": 5, "disagree": 1}}, "r²SCAN+rVV10 against rev-vdW-DF2": {"on_each_member's_sign": {"agree": 4, "disagree": 0}, "on_each_pair's_order": {"agree": 5, "disagree": 1}, "mean_difference": 0.76, "mean_absolute_difference_as_percent_of_the_mean_size": 18.0, "mean_absolute_difference_in_changes_between_members_as_percent_of_their_mean_size": 25.7}, "optB88-vdW against rev-vdW-DF2": {"on_each_member's_sign": {"agree": 4, "disagree": 0}, "on_each_pair's_order": {"agree": 6, "disagree": 0}, "mean_difference": 0.0075, "mean_absolute_difference_as_percent_of_the_mean_size": 1.6, "mean_absolute_difference_in_changes_between_members_as_percent_of_their_mean_size": 13.3}, "RPBE against rev-vdW-DF2": {"on_each_member's_sign": {"agree": 4, "disagree": 0}, "on_each_pair's_order": {"agree": 6, "disagree": 0}, "mean_difference": 2.52, "mean_absolute_difference_as_percent_of_the_mean_size": 59.7, "mean_absolute_difference_in_changes_between_members_as_percent_of_their_mean_size": 13.5}}}]}